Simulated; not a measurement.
{"material": "amorphous As₃₃Ag₁₇S₅₀", "family": "infrared chalcogenide glasses", "design": {"base": "S", "second": "Ag", "second_percent": 17, "third": "As", "third_percent": 33, "fourth": null, "fourth_percent": 0}, "nominal_atomic_percent": {"Ag": 17.0, "As": 33.0, "S": 50.0}, "method": "One cell of this glass, which learned potentials quenched from the melt and DFT then relaxed. One cell's values scatter about the glass's. The melts were cooled under a load, which was chosen to bring six trial glasses near their measured densities. So fast a quench leaves more disorder than a real glass has, and the composition may really crystallise or unmix. VASP then calculated the cells in r²SCAN+rVV10 at one k-point, without spin. A cell counts as relaxed if no force is over 0.15 eV/Å. A learned potential proposes how the ions follow a strain or a field, and directions in which it slides are pinned. That can leave one cell's modulus a fifth too high. The moduli are Voigt's averages, an upper bound. Neighbours are counted within 0.4 Å of the sum of their covalent radii but not across four-membered rings, and their means are over the atoms. The mean bond length averages each kind of bond's median. The formation energy is from the elements' crystals and molecules, whose runs had their own cutoff and k-meshes, with no correction. The electrons' responses are plain r²SCAN's. The spectrum is of independent electrons on a finer mesh, with the empty bands raised by HSE06's shift. Tauc's line is fitted where α is 100,000 to 400,000 per cm. The index is at 1550 nm, from that spectrum alone. The index leaves out the defects' absorption, below the Tauc gap or under 0.25 eV in r²SCAN. A nearly gapless cell's index can be a fifth from the others'.", "check_against_measurements": {"summary": "Against measurements on chalcogenide films and glasses, this method's mean error, and its root-mean-square error in a change, were: density 3% low and 4% (32 cases, and 1 with no value); Young's modulus 14% low and 20% (32 cases); index 7% high and 11% (18 cases); dielectric constant κ 4% high and 24% (8 cases, and 2 with no value); Tauc gap 22% low and 29% (27 cases). Over amorphous materials of all sorts, they were 1% high and 2% for 50 bond lengths, and 1% high and 13% for 53 coordination numbers. Between like materials the Tauc gap did no better than predicting no change. There were too few cases to judge dielectric constant κ. No formation energy or thermal conductivity was compared.", "properties": {"density": {"bar": "met", "least_change_taken_as_resolved": "10%"}, "Young's modulus": {"bar": "missed, with an error in a change of 20%, against a bar of 13% and 44% for predicting no change", "least_change_taken_as_resolved": "22%"}, "refractive index": {"bar": "missed, with an error in a change of 11%, against a bar of 3.5% and 22% for predicting no change", "least_change_taken_as_resolved": "13%"}, "mean bond length": {"bar": "missed, with an error in a change of 2.7% among films, against a bar of 2% and 22% for predicting no change", "least_change_taken_as_resolved": "4%"}, "mean coordination number": {"bar": "missed, with an error in a change of 13% (15% among films), against a bar of 10% and 69% for predicting no change", "least_change_taken_as_resolved": "17%"}}, "failed": {"Tauc gap, between like materials": "an error in a change of 29%, against a bar of 9% and 24% for predicting no change"}}, "atoms_in_the_cell": {"Ag": 17, "As": 33, "S": 50}, "density_g_per_cm3": 4.286, "youngs_modulus_gpa": 30.738, "mean_coordination": 3.08, "mean_bond_length_angstrom": 2.424, "formation_energy_ev_per_atom": -0.054, "static_dielectric_constant": 15.609, "refractive_index": 2.878, "tauc_gap_ev": 1.49, "bulk_modulus_gpa": 27.014, "shear_modulus_gpa": 11.729, "electronic_dielectric_constant": 9.735, "hse06_gap_between_levels_at_gamma_ev": 0.771, "failures": [], "structure_from_the_learned_potential": {"cubic_cell_side_angstrom": 13.035, "positions_angstrom": {"Ag": [[9.751, 11.767, 12.966], [8.505, 2.422, 12.233], [6.511, 10.49, 10.875], [0.029, 4.254, 9.19], [10.718, 1.712, 9.45], [12.768, 4.872, 12.041], [4.163, 4.473, 1.18], [1.931, 12.892, 6.966], [2.713, 3.124, 4.715], [8.778, 11.462, 3.744], [6.669, 6.134, 4.527], [9.003, 7.783, 5.201], [2.964, 9.655, 6.059], [12.998, 3.218, 5.523], [4.06, 12.191, 8.813], [5.272, 7.709, 12.172], [3.928, 11.67, 12.026]], "As": [[6.145, 10.378, 5.158], [9.925, 8.374, 11.727], [3.898, 6.521, 6.598], [11.732, 10.825, 6.654], [5.659, 0.918, 10.018], [0.602, 9.418, 2.997], [1.021, 0.162, 3.519], [10.882, 3.779, 1.731], [2.651, 1.072, 12.524], [7.56, 6.68, 1.189], [9.21, 11.44, 9.298], [11.777, 6.417, 9.741], [0.747, 11.617, 9.721], [4.874, 4.659, 10.276], [7.591, 5.759, 10.837], [8.25, 3.39, 5.906], [2.658, 4.711, 8.934], [4.939, 12.182, 2.936], [6.871, 8.419, 8.294], [9.837, 4.656, 7.591], [0.934, 1.866, 9.793], [7.926, 3.355, 2.378], [4.968, 9.32, 1.106], [11.795, 1.0, 13.03], [1.196, 4.718, 2.013], [12.252, 7.398, 7.469], [3.151, 6.848, 3.527], [0.392, 9.077, 12.096], [10.552, 1.359, 3.982], [10.199, 9.524, 2.365], [7.812, 1.486, 8.892], [5.324, 1.247, 1.59], [6.011, 2.49, 3.644]], "S": [[10.743, 3.648, 4.011], [2.145, 6.796, 1.523], [12.521, 2.19, 1.791], [1.343, 11.106, 4.28], [6.45, 10.923, 1.74], [10.816, 9.09, 7.778], [3.112, 10.427, 1.07], [9.477, 13.01, 10.873], [12.185, 10.298, 10.725], [8.293, 1.378, 1.407], [2.739, 1.603, 8.544], [4.825, 4.38, 3.689], [1.101, 4.964, 4.217], [3.082, 1.927, 1.54], [1.788, 2.942, 11.593], [8.526, 7.127, 9.279], [8.303, 10.057, 5.777], [4.987, 8.097, 3.081], [10.816, 6.144, 6.129], [5.183, 2.702, 11.36], [4.957, 10.447, 7.085], [8.356, 9.639, 12.592], [3.888, 5.659, 11.996], [6.155, 6.488, 7.026], [8.718, 6.371, 3.043], [6.825, 4.54, 0.736], [9.286, 6.309, 12.618], [6.212, 12.735, 11.791], [3.594, 4.282, 6.921], [8.536, 3.895, 10.262], [12.185, 5.603, 1.463], [1.598, 8.174, 4.629], [11.373, 2.765, 11.723], [6.477, 12.597, 4.597], [2.618, 10.537, 10.18], [6.649, 2.657, 7.318], [0.727, 12.892, 12.771], [11.012, 12.357, 8.163], [11.613, 8.789, 3.927], [2.807, 0.711, 4.756], [0.592, 7.076, 10.907], [11.499, 3.142, 7.574], [2.89, 6.951, 8.563], [11.573, 8.551, 0.371], [9.218, 1.341, 5.798], [0.826, 10.702, 7.557], [10.728, 11.667, 2.22], [12.484, 0.719, 5.152], [7.541, 12.374, 8.101], [5.363, 8.613, 9.86]]}}, "structure_relaxed_by_dft": {"cubic_cell_side_angstrom": 13.18, "positions_angstrom": {"Ag": [[9.78, 11.852, 12.978], [8.432, 2.371, 12.369], [6.448, 10.674, 10.865], [0.082, 4.359, 9.343], [10.867, 1.688, 9.546], [12.935, 4.918, 12.229], [4.233, 4.448, 1.245], [2.132, 12.967, 7.174], [2.708, 3.144, 4.73], [8.686, 12.415, 3.035], [6.842, 6.043, 4.767], [9.195, 7.812, 5.493], [3.251, 9.639, 5.782], [0.005, 3.269, 5.676], [4.426, 11.8, 8.809], [5.246, 7.807, 12.276], [4.021, 11.965, 12.176]], "As": [[6.676, 10.313, 5.069], [9.839, 8.452, 11.797], [3.889, 6.488, 6.67], [11.898, 10.927, 6.783], [5.685, 0.94, 10.014], [0.616, 9.576, 3.056], [1.064, 0.16, 3.701], [10.976, 3.743, 1.731], [2.72, 1.179, 12.661], [7.521, 6.712, 1.275], [9.203, 11.617, 9.344], [11.936, 6.503, 9.847], [0.776, 11.766, 9.828], [4.879, 4.707, 10.481], [7.667, 5.74, 11.048], [8.454, 3.513, 6.022], [2.662, 4.817, 9.124], [4.968, 12.204, 3.022], [6.896, 8.412, 8.374], [10.043, 4.717, 7.747], [0.962, 1.951, 9.916], [7.955, 3.385, 2.533], [4.836, 9.515, 0.989], [11.961, 1.065, 13.11], [1.163, 4.78, 2.082], [12.425, 7.492, 7.581], [3.187, 6.978, 3.446], [0.326, 9.216, 12.312], [10.73, 1.375, 4.099], [10.379, 9.567, 2.198], [7.876, 1.561, 8.937], [5.305, 1.17, 1.713], [6.005, 2.468, 3.763]], "S": [[10.908, 3.648, 4.044], [2.099, 6.888, 1.502], [12.624, 2.171, 1.799], [1.331, 11.213, 4.449], [6.41, 11.034, 1.65], [11.072, 9.199, 8.029], [3.067, 10.757, 1.008], [9.513, 0.001, 10.927], [12.331, 10.539, 10.962], [8.502, 1.475, 1.47], [2.768, 1.614, 8.758], [4.84, 4.388, 3.781], [1.093, 5.014, 4.281], [3.145, 1.967, 1.597], [1.804, 3.065, 11.766], [8.543, 7.153, 9.487], [8.672, 10.145, 5.944], [4.866, 8.403, 3.037], [10.973, 6.192, 6.234], [5.23, 2.709, 11.473], [5.215, 10.342, 6.872], [8.308, 9.74, 12.619], [3.947, 5.689, 12.236], [6.146, 6.407, 7.185], [8.679, 6.539, 3.14], [6.887, 4.526, 0.856], [9.281, 6.391, 12.818], [6.301, 12.924, 11.792], [3.492, 4.243, 7.092], [8.667, 3.907, 10.483], [12.276, 5.59, 1.478], [1.608, 8.248, 4.626], [11.529, 2.827, 11.809], [6.695, 12.588, 4.536], [2.673, 10.761, 10.356], [6.781, 2.786, 7.371], [0.791, 13.149, 12.871], [11.084, 12.463, 8.278], [11.747, 8.893, 3.847], [2.857, 0.718, 4.93], [0.545, 7.215, 11.118], [11.741, 3.2, 7.769], [2.844, 7.02, 8.595], [11.605, 8.538, 0.347], [9.329, 1.433, 5.888], [0.879, 10.832, 7.693], [10.845, 11.709, 2.037], [12.656, 0.751, 5.305], [7.575, 12.602, 8.095], [5.383, 8.709, 9.933]]}}, "run_times": ["melt and quench on the learned potential PET-MAD-S 1.6 (with VASP's single points, to correct its pressure), 6 runs (100 atoms): 2,819 to 5,525 s each on 4 vCPUs (AMD EPYC, Intel Xeon).", "r²SCAN+rVV10 relaxation in VASP, 6 runs (100 atoms): 753 to 1,787 s each on 16 vCPUs (AMD EPYC, Intel Xeon).", "r²SCAN response to a field in VASP, 2 runs (100 atoms): 3,577 to 3,908 s each on 16 vCPUs (AMD EPYC, Intel Xeon).", "r²SCAN+rVV10 force constants in VASP, 2 runs (100 atoms): 520 to 789 s each on 16 vCPUs (AMD EPYC, Intel Xeon).", "r²SCAN+rVV10 elastic constants in VASP, 6 runs (100 atoms): 619 to 1,219 s each on 16 vCPUs (AMD EPYC, Intel Xeon).", "HSE06 levels in VASP, 4 runs (100 atoms): 150 to 275 s each on 16 vCPUs (AMD EPYC).", "r²SCAN optical spectrum in VASP, 4 runs (100 atoms): 534 to 660 s each on 16 vCPUs (AMD EPYC, Intel Xeon).", "r²SCAN response to a field in VASP, with no result, 2 runs: 126 to 132 s each on 16 vCPUs (AMD EPYC)."]}